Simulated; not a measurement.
{"series": "CH4* → CH3* + H* on γ-TiAl(110)", "what_changes": "the layer that covers the face", "about": "These values are gathered from the members' own records, and the series may have further members that aren't given here. A pair of members is compared in the methods that have both. The methods disagree on it if two put it in opposite orders, each by more than any stated margin, and it's otherwise too close to tell if one is within that margin. Signs are counted likewise. A percentage is null where the mean size is within the margin. Agreement between methods doesn't show that they're right.", "quantities": [{"quantity": "the top above the free molecule, in eV", "methods_and_checks": ["Plane-wave PAW DFT. rev-vdW-DF2 made the structures and vibrations, from starts that learned potentials proposed, and r²SCAN+rVV10, optB88-vdW and RPBE are single points on those structures. optB88-vdW is close kin to rev-vdW-DF2, so their agreement shows little. RPBE has no dispersion, so it binds large fragments too weakly, to the slab and to each other. A star marks what is adsorbed. Energies are electronic, with no zero-point energy unless they say so. PET-MAD ran with D3 dispersion. A covered cell keeps its whole layer, and no barrier to getting through that is counted. Against 15 barriers of small molecules on Ru, Rh, Ir and NiAl, derived from measurements (three are those of functionals that match molecular beams, one of them RPBE), the mean absolute error was 0.41 eV (46% of the mean size) in rev-vdW-DF2, 0.50 (55%) in r²SCAN+rVV10, 0.35 (39%) in optB88-vdW and 0.16 (18%) in RPBE. On average rev-vdW-DF2 put the 7 from the gas 0.56 eV (77%) too low, the 5 splittings on the surface 0.29 eV (31%) too low and the 3 recombinations 0.28 eV (22%) too high. In rev-vdW-DF2, 29 differences between them of over 0.2 eV (0.87 on average) were 58% off, and 86% had the right sign. So rev-vdW-DF2 missed our pass mark (0.2 eV and 25%, with differences under 50% off and 85% right in sign). RPBE met it. Trends between faces are barely tested. No measured case had a halogen, a precursor or a large ligand, or was on Mo or a silicide. That check is of clean faces. Among spectators only two values were checked, water's binding among O on Ru and CO's barrier to burning among O on Rh (with 0.44 of a layer, against the measured 0.5), and the mean absolute error was 0.18 eV (20% of the mean size) in rev-vdW-DF2, 0.33 (37%) in r²SCAN+rVV10, 0.18 (21%) in optB88-vdW and 0.27 (30%) in RPBE. These are too few for a pass."], "members": [{"member": "none", "rev-vdW-DF2": 1.39, "r²SCAN+rVV10": 1.41, "optB88-vdW": 1.42, "RPBE": 1.81}, {"member": "Al(CH3)*, 6 in the cell, or 4.4 a nm²", "rev-vdW-DF2": 1.65, "r²SCAN+rVV10": 1.74, "optB88-vdW": 1.63, "RPBE": 2.25}, {"member": "CH3*, 14 in the cell, or 10.2 a nm²", "note": "Its own record lists doubts.", "rev-vdW-DF2": 2.12, "r²SCAN+rVV10": 2.08, "optB88-vdW": 2.17, "RPBE": 3.04}], "agreement": {"margin": 0.05, "all methods but RPBE": {"on_each_member's_sign": {"agree": 3, "disagree": 0}, "on_each_pair's_order": {"agree": 3, "disagree": 0}}, "all methods": {"on_each_member's_sign": {"agree": 3, "disagree": 0}, "on_each_pair's_order": {"agree": 3, "disagree": 0}}, "r²SCAN+rVV10 against rev-vdW-DF2": {"on_each_member's_sign": {"agree": 3, "disagree": 0}, "on_each_pair's_order": {"agree": 3, "disagree": 0}, "mean_difference": 0.0233, "mean_absolute_difference_as_percent_of_the_mean_size": 2.9, "mean_absolute_difference_in_changes_between_members_as_percent_of_their_mean_size": 17.8}, "optB88-vdW against rev-vdW-DF2": {"on_each_member's_sign": {"agree": 3, "disagree": 0}, "on_each_pair's_order": {"agree": 3, "disagree": 0}, "mean_difference": 0.02, "mean_absolute_difference_as_percent_of_the_mean_size": 1.9, "mean_absolute_difference_in_changes_between_members_as_percent_of_their_mean_size": 9.6}, "RPBE against rev-vdW-DF2": {"on_each_member's_sign": {"agree": 3, "disagree": 0}, "on_each_pair's_order": {"agree": 3, "disagree": 0}, "mean_difference": 0.647, "mean_absolute_difference_as_percent_of_the_mean_size": 37.6, "mean_absolute_difference_in_changes_between_members_as_percent_of_their_mean_size": 68.5}}}]}